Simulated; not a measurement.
{"formula": "Pd4Se", "space_group": "Fdd2", "property": "plasma frequency and Fermi velocity", "method": {"name": "r²SCAN", "program": "The DFT code and BoltzTraP2 26.3.1", "known_error": "In our tests on 28 metals, its plasma frequencies missed the measured ones by 13% in the median and were mostly too high, most of all in the magnets Fe and FeSn, at 1.7 and 2.6 times the measured."}, "notes": ["BoltzTraP2 interpolated the bands from 1555 irreducible k-points. The sums over the Fermi surface are at 300 K, without spin–orbit coupling. The plasma frequency is Drude's, unscreened. All electrons are taken to have one mean free path λ, which isn't calculated. Correlations that make electrons heavier are left out."], "structure": {"cell": {"a": 9.973, "b": 11.81, "c": 5.425}, "sites": [["Pd", "16b", 0.0716, 0.1189, 0], ["Pd", "16b", 0.0917, 0.1851, 0.5], ["Se", "8a", 0, 0, 0.6104]], "relaxed_in": "r²SCAN", "starting_structure": "a calculated one from the Alexandria database"}, "values": {"plasma_frequency_eV": 2.62, "rms_fermi_velocity_1e5_m_per_s": 2.99, "resistivity_times_mean_free_path_1e-16_ohm_m2": 24.0, "lowest_plasma_frequency_eV": 1.94, "highest_plasma_frequency_eV": 3.03, "resistivity_times_mean_free_path_along_best_axis_1e-16_ohm_m2": 19.6, "resistivity_times_mean_free_path_along_worst_axis_1e-16_ohm_m2": 36.2}, "ground_state": {"method": "r²SCAN", "program": "dft", "energy_above_hull_meV_per_atom": 83, "magnetic_order": "none"}, "notes_on_the_results": {"notes": ["The plasma frequency is 3.03 eV along c, 2.77 along b and 1.94 along a, with a root mean square of 2.62. On their own k-mesh, these sums have 0.47 states per eV and atom at the Fermi level.", "The resistivity times λ is 19.6 × 10⁻¹⁶ Ω m² along c, 21.6 along b and 36.2 along a, with a harmonic mean of 24.0.", "The remaining notes are on the crystal's structure and ground state.", "The crystal lies 83 meV per atom above another structure of this formula, one from the Materials Project in space group P-42_1c."]}, "run_times": {"this_property": ["r²SCAN single point with band energies, 8 runs (10 atoms, 320 k-points): from 15 s (bands at 99 k-points) to 56 s (bands at 778 k-points) on 16 vCPUs (AMD EPYC), summing to 4.7 min.", "BoltzTraP2, band interpolation and Boltzmann transport, 4 runs (10 atoms): from 3 s (7 bands, 99 irreducible k-points) to 14 s (8 bands, 1,555 irreducible k-points) on 4 vCPUs (AMD EPYC), summing to 25 s.", "Together these used 77 vCPU-minutes."]}}